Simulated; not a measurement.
{"formula": "CoBiSb", "space_group": "Pmn2_1", "property": "relaxed structure and formation energy", "method": {"name": "r²SCAN", "program": "dft", "known_error": "On compounds other than oxides and halides in our tests, it missed measured formation enthalpies by 0.06 eV per atom and volumes by 1.6% on average. Its competing phases and elements may have used any of our builds. Put on one zero, their energies agreed within 0.13 meV per atom in nine of ten, but about one magnetic run in fifty ended in another state."}, "notes": ["A learned potential took the relaxation's first steps, and DFT finished it. No distortion of lower symmetry was looked for, except any that an order of spins or orbitals brings, so the crystal may be unstable against one.", "The values with spin–orbit coupling rest on a further run, with no atom moved. All the others leave it out. In our tests on four compounds of Pb, formation energies lay 0.12 eV per atom below measured enthalpies on average without the coupling, and 0.03 below with it.", "The hull is built from a list of measured and predicted phases of these elements, in the same method. Most of those were relaxed by a learned potential and then loosely by DFT, which in a few left the potential's cell as it was.", "In our tests the cohesive energies of 22 transition metals missed by 0.4 eV per atom on average, and a compound carries its elements' errors in proportion.", "Without spin–orbit coupling, which lowers free atoms of Tl, Pb, Bi and Po, the cohesive energy is too high.", "The states at the Fermi level are averaged over about 0.1 eV.", "Our list of phases has no other structure of this formula, so none was compared.", "r²SCAN puts the magnetic metals Cr, Fe and Co too low in energy beside many of their compounds, so one that has been made can seem unstable, most of all where that element is among its competing phases. In our tests, the formation energies of CoSb, Co₂P, Zr₂Co, HfCo₂, FeGe, FeSi and Cr₃Si lay about 0.1 to 0.2 eV per atom above measured ones, but those of Pt's alloys with Cr or Fe (CrPt₃, FePt, FePt₃ and Fe₃Pt) lay about as far below."], "structure": {"cell": {"a": 3.489, "b": 5.664, "c": 6.52}, "sites": [["Co", "2a", 0, 0.2325, 0], ["Bi", "2a", 0, 0.4529, 0.358], ["Sb", "2a", 0, 0.0433, 0.6469]], "relaxed_in": "r²SCAN", "before_relaxation": {"source": "a calculated one from the Alexandria database", "space_group": "Pmn2_1", "cell": {"a": 3.51, "b": 5.704, "c": 6.566}, "sites": [["Co", "2a", 0, 0.2319, 0], ["Bi", "2a", 0, 0.4531, 0.3575], ["Sb", "2a", 0, 0.0421, 0.6495]]}}, "values": {"formation_energy_eV_per_atom": 0.073, "energy_above_hull_meV_per_atom": 136, "cohesive_energy_eV_per_atom": 3.11, "band_gap_eV": 0.0, "states_at_fermi_level_per_eV_per_atom": 0.33, "unenhanced_sommerfeld_coefficient_mJ_per_K2_per_mol_of_atoms": 0.78, "density_g_per_cm3": 10.04, "volume_Å3_per_atom": 21.47, "magnetic_order": "none", "formation_energy_with_spin_orbit_eV_per_atom": 0.1, "band_gap_with_spin_orbit_eV": 0.0, "states_at_fermi_level_with_spin_orbit_per_eV_per_atom": 0.33, "dimensions_of_bonding": 3, "is_polar": true, "nearest_neighbours_Å": {"Co–Sb": 2.53, "Co–Bi": 2.65}, "neighbours": {"Co": "3 Sb (2 at 2.53 and 1 at 2.54 Å) and 3 Bi (1 at 2.65 and 2 at 2.66 Å)", "Bi": "3 Co (1 at 2.65 and 2 at 2.66 Å) and 1 Sb at 2.99 Å", "Sb": "3 Co (2 at 2.53 and 1 at 2.54 Å) and 1 Bi at 2.99 Å"}, "shortest_distances_of_other_pairs_Å": {"Co–Co": 3.49, "Bi–Bi": 3.49, "Sb–Sb": 3.49}, "lowest_mixture_of_other_formulas": [{"formula": "CoSb3", "space_group": "Im-3", "share_of_atoms": 0.444, "formation_energy_eV_per_atom": -0.142, "structure_is_from": "the Materials Project"}, {"formula": "Bi", "share_of_atoms": 0.333}, {"formula": "Co", "share_of_atoms": 0.222}], "energy_above_that_mixture_meV_per_atom": 136}, "notes_on_the_results": {"notes": ["The formation energy is relative to ferromagnetic fcc Co (lower in r²SCAN than its usual form), rhombohedral Bi and rhombohedral Sb.", "No lower state came from starting with parallel or opposed spins."]}, "run_times": {"relaxation_and_ground_state": ["The learned potential PET-OMat, first guess at the structure, which DFT may not use (6 atoms): 10 s on 4 vCPUs (Intel Xeon).", "r²SCAN single point, 11 runs: from 15 s (6 atoms, 240 k-points, light settings) to 48 s (6 atoms, 240 k-points, spin-polarised, light settings) on 4 vCPUs (Intel Xeon), summing to 5.5 min.", "r²SCAN single point, 2 runs (12 atoms, spin-polarised, light settings): 11 s (135 k-points) and 14 s (120 k-points) on 16 vCPUs (AMD EPYC).", "r²SCAN relaxation (6 atoms, 320 k-points, 7 steps): 50 s on 4 vCPUs (Intel Xeon).", "r²SCAN relaxation (6 atoms, 672 k-points, 5 steps): 19 s on 16 vCPUs (Intel Xeon).", "r²SCAN single point with band energies (6 atoms, 320 k-points, bands at 282 k-points): 7 s on 16 vCPUs (AMD EPYC).", "r²SCAN single point with density of states (6 atoms, 180 k-points, 1,440-point k-mesh for the density of states): 33 s on 4 vCPUs (Intel Xeon).", "r²SCAN+SOC single point with density of states (6 atoms, 180 k-points, 1,440-point k-mesh for the density of states): 29 s on 16 vCPUs (AMD EPYC).", "Together these used 50 vCPU-minutes."]}}